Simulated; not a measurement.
{"formula": "NaMgF3", "space_group": "Pnma", "property": "the elastic constants, and the bulk, shear and Young's moduli, in a hybrid", "method": {"name": "small strains in a hybrid, starting from the crystal as relaxed in HSEsol", "program": "dft", "run_in": "HSEsol", "as_run": ["The DFT code strained the relaxed crystal in HSEsol. Its stresses are corrected for a coarse k-mesh by runs of r²SCAN."], "in_general": "The crystal is strained slightly along each independent direction, in the hybrid that relaxed it and its own magnetic order. Each cell's atoms are relaxed on a coarse k-mesh, and r²SCAN's change of stress on a fine one corrects for that, except in a magnetic or correlated insulator, or where a strain nearly closes r²SCAN's gap. The moduli are Hill's means at 0 K. The DFT code relaxes the crystal and each strained cell's atoms, and gives the stresses. Our own scripts combine them and fit the constants."}, "notes": ["The DFT code strained the relaxed crystal in HSEsol. Its stresses are corrected for a coarse k-mesh by runs of r²SCAN."], "structure": {"cell": {"a": 5.454, "b": 7.593, "c": 5.301}, "sites": [["Na", "4c", 0.0502, 0.25, 0.4866], ["Mg", "4a", 0, 0, 0], ["F", "4c", 0.4687, 0.25, 0.5939], ["F", "8d", 0.2048, 0.5493, 0.7021]], "relaxed_in": "HSEsol", "starting_structure": "a measured one from the Crystallography Open Database"}, "values": {"bulk_modulus_in_GPa": 77, "shear_modulus_in_GPa": 47, "Young's_modulus_in_GPa": 117}, "notes_on_the_results": {"notes": ["Elastic constants in GPa (atoms relaxed under strains of about 1%, x along a and y in the plane of a and b): C₁₁ = 148, C₁₂ = 43.5, C₁₃ = 54.6, C₂₂ = 147, C₂₃ = 39.2, C₃₃ = 129, C₄₄ = 41.9, C₅₅ = 50.5, C₆₆ = 47.4.", "A polycrystal, by Hill's mean: bulk modulus 77.5 GPa, shear modulus 46.8 GPa, Young's modulus 117 GPa, Poisson's ratio 0.25.", "Held at the hybrid's lattice and not its own, and with its atoms relaxed, r²SCAN gives a bulk modulus of 82.4 GPa and a shear modulus of 47.9 GPa."]}, "run_times": {"this_calculation": ["r²SCAN relaxation in a fixed cell for the elastic constants, 7 runs (20 atoms, 90 k-points): from 6 s to 14 s (both of those: 4 steps) on 16 vCPUs, summing to 71 s.", "HSEsol relaxation in a fixed cell for the elastic constants, 6 runs (20 atoms, 18 k-points): from 43 s (3 steps) to 2.0 min (4 steps) on 16 vCPUs, summing to 7.1 min.", "r²SCAN single point for the elastic constants, 12 runs (20 atoms): from 10 s (18 k-points) to 36 s (90 k-points) on 4 vCPUs (Intel Xeon), summing to 4.1 min.", "Together these used 2.5 vCPU-hours."]}}